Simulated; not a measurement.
{"series": "addition to dangling bonds, as the face changes (reaction: SiCl₂(g) → SiCl₂*; crystal: 4H-SiC; cover of the other sites: H)", "what_changes": "the face", "about": "These values are gathered from the members' own records, and the series may have further members that aren't given here. A pair of members is compared in the methods that have both. The methods disagree on it if two put it in opposite orders, each by more than any stated margin, and it's otherwise too close to tell if one is within that margin. Signs are counted likewise. A percentage is null where the mean size is within the margin. Agreement between methods doesn't show that they're right.", "quantities": [{"quantity": "the largest rise on the whole way from the reactants to the products, any desorption included, in eV", "methods_and_checks": ["Plane-wave PAW DFT on slabs in the DFT code, with no zero-point terms. A learned potential proposed the structures, r²SCAN+rVV10 converged them, and any other method is a single point on those. This sort of step missed our check against measurements. Against the measured activation energy of acetylene's sticking on Si(001), with zero-point terms added and the lowest of our mechanisms, r²SCAN+rVV10 was 0.50 eV too low (311% of its size). On the same structures the error was 0.48 eV (302%) in HSE06-D3(BJ), 0.41 eV (255%) in rev-vdW-DF2, 0.01 eV (6%) in RPBE. An apparent activation energy of sticking is only a rough measure of the saddle's energy from the gas. RPBE has no dispersion term, so can put a state that dispersion binds, as it does a large adsorbed molecule, far too high. The methods' agreement is therefore also counted without it."], "members": [{"member": "(000-1) with bilayer steps, at two neighbouring atoms of a step's edge (bare Si and bare Si)", "note": "No saddle was found. Its own record lists a doubt.", "r²SCAN+rVV10": 0.0}, {"member": "(000-1), at two neighbouring top atoms (bare C and bare C)", "note": "No saddle was found. Its own record lists a doubt.", "r²SCAN+rVV10": 0.0}, {"member": "(0001) with bilayer steps, at two neighbouring atoms of a step's edge (bare C and bare C)", "note": "Its own record lists a doubt. Its barrier counts from a state that already has one of the new bonds, so its saddle is only the later part's.", "r²SCAN+rVV10": 0.05, "HSE06-D3(BJ)": 0.03, "rev-vdW-DF2": 0.02, "RPBE": 0.0}, {"member": "(0001), at two neighbouring top atoms (bare Si and bare Si)", "note": "No saddle was found. Its own record lists a doubt.", "r²SCAN+rVV10": 0.0}, {"member": "(11-20), at two bonded surface atoms (bare Si and bare C)", "note": "No saddle was found.", "r²SCAN+rVV10": 0.0}]}, {"quantity": "the reaction energy, in eV", "methods_and_checks": ["Plane-wave PAW DFT on slabs in the DFT code, with no zero-point terms. A learned potential proposed the structures, r²SCAN+rVV10 converged them, and any other method is a single point on those. This sort of step missed our check against measurements. Against the measured activation energy of acetylene's sticking on Si(001), with zero-point terms added and the lowest of our mechanisms, r²SCAN+rVV10 was 0.50 eV too low (311% of its size). On the same structures the error was 0.48 eV (302%) in HSE06-D3(BJ), 0.41 eV (255%) in rev-vdW-DF2, 0.01 eV (6%) in RPBE. An apparent activation energy of sticking is only a rough measure of the saddle's energy from the gas. RPBE has no dispersion term, so can put a state that dispersion binds, as it does a large adsorbed molecule, far too high. The methods' agreement is therefore also counted without it."], "members": [{"member": "(000-1) with bilayer steps, at two neighbouring atoms of a step's edge (bare Si and bare Si)", "note": "Its own record lists a doubt. The program warned of one of its states in RPBE.", "r²SCAN+rVV10": -3.41, "HSE06-D3(BJ)": -3.78, "rev-vdW-DF2": -3.25, "RPBE": -2.51, "ωB97M-V": -3.53}, {"member": "(000-1), at two neighbouring top atoms (bare C and bare C)", "note": "Its own record lists a doubt.", "r²SCAN+rVV10": -4.05, "HSE06-D3(BJ)": -4.46, "rev-vdW-DF2": -3.92, "RPBE": -3.1, "ωB97M-V": -4.32}, {"member": "(0001) with bilayer steps, at two neighbouring atoms of a step's edge (bare C and bare C)", "note": "Its own record lists a doubt. Its barrier counts from a state that already has one of the new bonds, so its saddle is only the later part's.", "r²SCAN+rVV10": -2.6, "HSE06-D3(BJ)": -3.01, "rev-vdW-DF2": -2.59, "RPBE": -1.68}, {"member": "(0001), at two neighbouring top atoms (bare Si and bare Si)", "note": "Its own record lists a doubt.", "r²SCAN+rVV10": -2.91, "HSE06-D3(BJ)": -3.31, "rev-vdW-DF2": -2.8, "RPBE": -2.1, "ωB97M-V": -3.03}, {"member": "(11-20), at two bonded surface atoms (bare Si and bare C)", "r²SCAN+rVV10": -2.22, "HSE06-D3(BJ)": -2.42, "rev-vdW-DF2": -1.87, "RPBE": -1.13, "ωB97M-V": -2.02}], "agreement": {"margin": 0.03, "all methods but RPBE": {"on_each_member's_sign": {"agree": 5, "disagree": 0}, "on_each_pair's_order": {"agree": 10, "disagree": 0}}, "all methods": {"on_each_member's_sign": {"agree": 5, "disagree": 0}, "on_each_pair's_order": {"agree": 10, "disagree": 0}}, "HSE06-D3(BJ) against r²SCAN+rVV10": {"on_each_member's_sign": {"agree": 5, "disagree": 0}, "on_each_pair's_order": {"agree": 10, "disagree": 0}, "mean_difference": -0.358, "mean_absolute_difference_as_percent_of_the_mean_size": 11.8, "mean_absolute_difference_in_changes_between_members_as_percent_of_their_mean_size": 10.3}, "rev-vdW-DF2 against r²SCAN+rVV10": {"on_each_member's_sign": {"agree": 5, "disagree": 0}, "on_each_pair's_order": {"agree": 10, "disagree": 0}, "mean_difference": 0.152, "mean_absolute_difference_as_percent_of_the_mean_size": 5.0, "mean_absolute_difference_in_changes_between_members_as_percent_of_their_mean_size": 16.3}, "ωB97M-V against r²SCAN+rVV10": {"on_each_member's_sign": {"agree": 4, "disagree": 0}, "on_each_pair's_order": {"agree": 6, "disagree": 0}, "mean_difference": -0.0775, "mean_absolute_difference_as_percent_of_the_mean_size": 5.6, "mean_absolute_difference_in_changes_between_members_as_percent_of_their_mean_size": 23.5}, "RPBE against r²SCAN+rVV10": {"on_each_member's_sign": {"agree": 5, "disagree": 0}, "on_each_pair's_order": {"agree": 10, "disagree": 0}, "mean_difference": 0.934, "mean_absolute_difference_as_percent_of_the_mean_size": 30.7, "mean_absolute_difference_in_changes_between_members_as_percent_of_their_mean_size": 13.6}}}]}